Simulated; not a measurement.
{"formula": "La2PtAu2", "space_group": "C2/m", "property": "Mössbauer parameters", "of": {"nucleus": "197Au"}, "method": {"name": "r²SCAN", "program": "dft", "known_error": "Those of linear gold(I) were 11 to 38% too small, and those of square-planar gold(III) up to 1.9 mm/s off, most of all where the measured one is near zero."}, "notes": ["Spin–orbit coupling is left out, which can move the gradients at and beside Pt and Au. In our tests it moved some heavy elements' by next to nothing, and Bi's in Bi₂Se₃ by over half.", "The line was fitted to shifts from −1.47 to +2.45 mm/s, so one outside that range may be further off."], "values": {"sites": {"Au1": {"isomer_shift_mm_per_s": null, "quadrupole_splitting_mm_per_s": 3.05, "Vzz_1e21_V_per_m2": 26.5, "asymmetry": 0.73, "Vzz_axis": "at 83° to its shortest bond (to Pt)"}, "Au2": {"isomer_shift_mm_per_s": null, "quadrupole_splitting_mm_per_s": -2.64, "Vzz_1e21_V_per_m2": -24.8, "asymmetry": 0.11, "Vzz_axis": "at 14° to its shortest bond (to Pt)"}}}, "structure": {"cell": {"a": 11.166, "b": 4.144, "c": 11.896, "beta": 113.01}, "sites": [["La", "4i", 0.0368, 0, 0.3498], ["La", "4i", 0.1873, 0, 0.1151], ["Pt", "4i", 0.294, 0, 0.6979], ["Au", "4i", 0.3647, 0, 0.4312], ["Au", "4i", 0.4589, 0, 0.108]], "relaxed_in": "r²SCAN", "starting_structure": "a calculated one from the Alexandria database"}, "ground_state": {"method": "r²SCAN", "program": "dft", "energy_above_hull_meV_per_atom": 28, "magnetic_order": "none"}, "notes_on_the_results": {"notes": ["The parameters are for atoms at rest. Velocities are for the γ ray of 77.3 keV. The splitting has the sign of eQVzz, for the ground level's tabulated quadrupole moment Q of +547 mb (Stone, IAEA, INDC(NDS)-0833, 2021). A site's number counts its element's sites in the structure's order.", "At Au1 the isomer shift comes out as +5.60 mm/s.", "At Au2 the isomer shift comes out as +6.50 mm/s.", "By Löwdin's projections in the DFT code, Au1's d orbitals hold 9.63 electrons, and dxy + dx²−y² − (dxz + dyz)/2 − dz² is −0.01, with z along the axis of Vzz; Au2's d orbitals hold 9.60 electrons, and dxy + dx²−y² − (dxz + dyz)/2 − dz² is +0.02, with z along the axis of Vzz. These counts move charge from anions to cations, so they compare only between sites with like neighbours, and to about 0.03 electron. A positive imbalance makes Vzz more positive, but uneven p orbitals, which aren't counted, often outweigh it.", "The isomer shift is against a source in Pt, from the density at the nucleus by a straight line that is fitted to the measured shifts of 12 sites. It misses those by nearly a fifth of their range, so the shift isn't given as a value."]}, "run_times": {"this_property": ["r²SCAN single point with electric field gradients (10 atoms, 1,800 k-points): 82 s on 16 vCPUs (Intel Xeon).", "r²SCAN single point with electric field gradients on a coarser k-mesh as a check (10 atoms, 800 k-points): 85 s on 4 vCPUs (Intel Xeon).", "r²SCAN single point (10 atoms, 400 k-points): 20 s on 16 vCPUs (AMD EPYC).", "Together these used 33 vCPU-minutes."]}}